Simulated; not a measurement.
{"formula": "Ta2IrPd6", "space_group": "C2/m", "property": "plasma frequency and Fermi velocity", "method": {"name": "r²SCAN", "program": "The DFT code and BoltzTraP2 26.3.1", "known_error": "In our tests on 28 metals, its plasma frequencies missed the measured ones by 13% in the median and were mostly too high, most of all in the magnets Fe and FeSn, at 1.7 and 2.6 times the measured."}, "notes": ["BoltzTraP2 interpolated the bands from 1171 irreducible k-points. The sums over the Fermi surface are at 300 K, without spin–orbit coupling. The plasma frequency is Drude's, unscreened. All electrons are taken to have one mean free path λ, which isn't calculated. Correlations that make electrons heavier are left out."], "structure": {"cell": {"a": 11.979, "b": 3.851, "c": 6.278, "beta": 108.51}, "sites": [["Ta", "4i", 0.4412, 0, 0.686], ["Ir", "2a", 0, 0, 0], ["Pd", "4i", 0.1044, 0, 0.6631], ["Pd", "4i", 0.2199, 0, 0.3376], ["Pd", "4i", 0.3345, 0, 0.9998]], "relaxed_in": "r²SCAN", "starting_structure": "a calculated one from the Alexandria database"}, "values": {"plasma_frequency_eV": 3.45, "rms_fermi_velocity_1e5_m_per_s": 3.66, "resistivity_times_mean_free_path_1e-16_ohm_m2": 16.5, "lowest_plasma_frequency_eV": 2.99, "highest_plasma_frequency_eV": 3.7, "resistivity_times_mean_free_path_along_best_axis_1e-16_ohm_m2": 14.8, "resistivity_times_mean_free_path_along_worst_axis_1e-16_ohm_m2": 21.1}, "ground_state": {"method": "r²SCAN", "program": "dft", "energy_above_hull_meV_per_atom": 82, "magnetic_order": "none"}, "notes_on_the_results": {"notes": ["The plasma frequency is 3.70 eV along b, 3.61 at 9° from a and 2.99 at 9° from the normal to the ab plane, with a root mean square of 3.45. On their own k-mesh, these sums have 0.52 states per eV and atom at the Fermi level.", "The resistivity times λ is 14.8 × 10⁻¹⁶ Ω m² along b, 15.1 at 14° from a and 21.1 at 14° from the normal to the ab plane, with a harmonic mean of 16.5."]}, "run_times": {"this_property": ["r²SCAN single point with band energies, 5 runs (9 atoms, 360 k-points): from 12 s (bands at 164 k-points) to 28 s (bands at 1,171 k-points) on 16 vCPUs, summing to 87 s.", "BoltzTraP2, band interpolation and Boltzmann transport, 3 runs (9 atoms, 5 bands): from 2 s (164 irreducible k-points) to 7 s (1,171 irreducible k-points) on 4 vCPUs (Intel Xeon), summing to 12 s.", "Together these used 24 vCPU-minutes."]}}